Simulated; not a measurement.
{"formula": "CuZnP2O7", "space_group": "P-1", "property": "altermagnetism and spin splitting", "method": {"name": "r²SCAN+U (U = 3 eV on Cu)", "program": "dft", "known_error": "Its classing of a given order agreed with a second analysis for all 137 antiferromagnets in our tests, so it is as sure as the calculated order and structure."}, "notes": ["In the calculated order, spins are opposed in all of the Cu–Cu pairs at 3.91 Å and in none at 4.86 Å. The real crystal's pattern can be another.", "The remaining notes are on the crystal's structure and ground state.", "In our tests on ten oxides and oxychlorides of divalent Cu, the gap in r²SCAN with a U missed measured ones by 0.4 eV on average, and was from 1.0 too narrow to 0.4 too wide.", "r²SCAN+U can choose the wrong magnetic order, or give one to a crystal that really has none."], "structure": {"cell": {"a": 5.374, "b": 6.318, "c": 7.446, "alpha": 81.47, "beta": 88.33, "gamma": 71.89}, "sites": [["Cu", "2i", 0.2245, 0.3407, 0.3199], ["Zn", "2i", 0.1749, 0.8427, 0.8531], ["P", "2i", 0.2724, 0.3031, 0.8812], ["P", "2i", 0.3184, 0.8105, 0.4094], ["O", "2i", 0.1028, 0.5483, 0.8225], ["O", "2i", 0.104, 0.1493, 0.9265], ["O", "2i", 0.1447, 0.0481, 0.3334], ["O", "2i", 0.1949, 0.6314, 0.392], ["O", "2i", 0.417, 0.2277, 0.7013], ["O", "2i", 0.4128, 0.8033, 0.6036], ["O", "2i", 0.4635, 0.2854, 0.0307]], "relaxed_in": "r²SCAN+U (U = 3 eV on Cu)", "starting_structure": "a calculated one from the Alexandria database"}, "values": {"is_altermagnet": false, "largest_spin_moment_within_a_sphere_μB": 0.75}, "ground_state": {"method": "r²SCAN+U", "program": "dft", "energy_above_hull_meV_per_atom": 0, "magnetic_order": "antiferromagnetic"}, "notes_on_the_results": {"notes": ["It isn't an altermagnet, since a translation takes one spin's atoms to the other's, which makes the two spins' bands the same at every k-point. None of the orders that were searched is one."]}}